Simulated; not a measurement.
{"formula": "Sc3AuGa5", "space_group": "P-62m", "property": "electric field gradients and quadrupole couplings", "method": {"name": "r²SCAN", "program": "dft", "known_error": "These runs use's own PAW data, which differ from the ground state's."}, "notes": ["The gradients are for atoms at rest. Vzz is the tensor's principal value of largest size. A coupling is the size of eQVzz/h, for the isotope's tabulated quadrupole moment Q (Stone, IAEA, INDC(NDS)-0833, 2021). A site's number counts its element's sites in the structure's order.", "Spin–orbit coupling is left out, which can move the gradients at and beside Au. In our tests it moved some heavy elements' by next to nothing, and Bi's in Bi₂Se₃ by over half."], "caution": "Some of these results are doubtful; see the notes after them.", "values": {"sites": {"Sc": {"Vzz_1e21_V_per_m2": -2.26, "asymmetry": 0.12, "isotope": "45Sc", "quadrupole_coupling_size_MHz": 12.0, "highest_NQR_line_MHz": 2.58}, "Au": {"Vzz_1e21_V_per_m2": -0.89, "asymmetry": 0.0, "Vzz_axis": "along c", "isotope": "197Au", "quadrupole_coupling_size_MHz": 11.7, "highest_NQR_line_MHz": 5.86}, "Ga1": {"Vzz_1e21_V_per_m2": -6.99, "asymmetry": 0.0, "isotope": "69Ga", "quadrupole_coupling_size_MHz": 28.9, "highest_NQR_line_MHz": 14.4}, "Ga2": {"Vzz_1e21_V_per_m2": -2.69, "asymmetry": 0.87, "isotope": "69Ga", "quadrupole_coupling_size_MHz": 11.1, "highest_NQR_line_MHz": 6.23}}}, "structure": {"cell": {"a": 6.688, "c": 4.119}, "sites": [["Sc", "3f", 0.4234, 0, 0], ["Au", "1a", 0, 0, 0], ["Ga", "2d", "1/3", "2/3", 0.5], ["Ga", "3g", 0.7459, 0, 0.5]], "relaxed_in": "r²SCAN", "starting_structure": "a guess, made by putting other elements into another crystal's structure, and relaxing or resizing it with learned potentials"}, "ground_state": {"method": "r²SCAN", "program": "dft", "energy_above_hull_meV_per_atom": 7, "magnetic_order": "none"}, "notes_on_the_results": {"notes": ["By Löwdin's projections in the DFT code, Au's d orbitals hold 9.49 electrons, and dxy + dx²−y² − (dxz + dyz)/2 − dz² is +0.05, with z along the axis of Vzz. These counts move charge from anions to cations, so they compare only between sites with like neighbours, and to about 0.03 electron. A positive imbalance makes Vzz more positive, but uneven p orbitals, which aren't counted, often outweigh it.", "The gradient at Au is less sure than the known error says. Those of linear gold(I) were 11 to 38% too small, and those of square-planar gold(III) up to 1.9 mm/s off, most of all where the measured one is near zero.", "At Sc, Ga1 and Ga2, a coarser mesh of k-points may change the gradient by up to a quarter, or by 0.04 × 10²¹ V/m² where it is small.", "Where the asymmetry is near 1, Vzz's sign and axis say little."]}, "run_times": {"this_property": ["r²SCAN single point with electric field gradients (9 atoms, 2,880 k-points): 2.2 min on 4 vCPUs (Intel Xeon).", "r²SCAN single point with electric field gradients on a coarser k-mesh as a check (9 atoms, 1,600 k-points): 51 s on 4 vCPUs (Intel Xeon).", "r²SCAN single point (9 atoms, 768 k-points): 33 s on 4 vCPUs (AMD EPYC).", "Together these used 14 vCPU-minutes."]}}